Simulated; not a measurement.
{"formula": "Ta5VRh2", "space_group": "P-4m2", "property": "orbital make-up of the electronic states", "method": {"name": "r²SCAN, with Löwdin's projections of the states", "program": "our DFT code", "known_error": "In our tests on 61 crystals, our DFT code and VASP agreed within 0.05 eV on a centre and 1 point on a share nine times in ten, but another choice of orbitals often changes a share by 10 to 60% of itself, and typically moves a centre by 0.1 eV, or by 0.3 for an early metal's d and 0.7 for a metal's p."}, "notes": ["Our DFT code projects the states on free atoms' orbitals, made orthogonal by Löwdin's method, and our own script averages over energy, so counts and shares are approximate.", "A shell's centre is the mean energy of the middle 80% of its filled states, over all its element's atoms, and its marks are the means around their 10% and 90% points. Its count includes its share of the bonds, so a formally empty shell has one too.", "Energies are from the Fermi level, and states are counted down to −12 eV, or −17 for Ta 5d and V 3d. A shell may have gaps between its marks, so its centre is a mean and needn't be a level. Weight in a distant band can pull a mark far out, and the centre too.", "Densities of states are of both spins, and are converged to about 5%, except beside narrow peaks and in dips. Those at the Fermi level are averaged over about 0.1 eV, so beside a steep edge they take in its tail.", "The rest of the states lies in shells that aren't named, such as most elements' outer s, or in no orbital, as between the atoms. Most metals' empty p shells aren't projected on, so their neighbours' counts and shares take in part of that weight.", "These states are calculated without spin–orbit coupling, which would split Ta 5d."], "values": {"filled_shells": {"Ta 5d": {"electrons_per_atom": 4.0, "centre_eV": -2.46, "lower_mark_eV": -4.8, "upper_mark_eV": -0.7}, "V 3d": {"electrons_per_atom": 3.8, "centre_eV": -1.68, "lower_mark_eV": -4.0, "upper_mark_eV": -0.4}, "Rh 4d": {"electrons_per_atom": 8.1, "centre_eV": -3.46, "lower_mark_eV": -4.8, "upper_mark_eV": -1.6}}, "states_at_the_fermi_level_per_eV_per_atom": 0.42, "mean_states_per_eV_per_atom_in_ranges_from_the_fermi_level": {"−1.5 to 0 eV": 0.88, "−0.3 to 0 eV": 0.46, "0 to 0.3 eV": 0.72, "0 to 1.5 eV": 0.95}, "shares_at_the_fermi_level_percent": {"Ta 5d": 50, "V 3d": 24, "Rh 4d": 16, "the rest": 10}, "states_at_the_fermi_level_per_eV_per_atom_of_its_element": {"Ta 5d": 0.34, "V 3d": 0.81, "Rh 4d": 0.28}}, "structure": {"cell": {"a": 5.106, "c": 5.034}, "sites": [["Ta", "1a", 0, 0, 0], ["Ta", "4k", 0.2496, 0.5, 0.2528], ["V", "1d", 0, 0, 0.5], ["Rh", "2g", 0, 0.5, 0.7502]], "relaxed_in": "r²SCAN", "starting_structure": "a calculated one from the Open Quantum Materials Database"}, "ground_state": {"method": "r²SCAN", "program": "our DFT code", "energy_above_hull_meV_per_atom": 26, "magnetic_order": "none"}, "notes_on_the_results": {"notes": ["Within 1.5 eV of the Fermi level the density of states, per eV and atom and averaged over about 0.1 eV, is highest (1.40) at +0.50 eV. It stays above half of that from +0.18 to +1.33 eV. Within 1.5 eV of the Fermi level it is lowest (0.42) at −0.10 eV."]}, "run_times": {"this_property": ["Our DFT code, r²SCAN single point with density of states (8 atoms, 7×7×7 k-mesh, 13×13×13 k-mesh for the density of states): 76 s on 4 vCPUs (AMD EPYC)."]}}